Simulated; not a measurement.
{"formula": "TiCu", "space_group": "Pm-3m", "property": "orbital make-up of the electronic states", "method": {"name": "r²SCAN, with Löwdin's projections of the states", "program": "our DFT code", "known_error": "In our tests on 61 crystals, our DFT code and VASP agreed within 0.05 eV on a centre and 1 point on a share nine times in ten, but another choice of orbitals often changes a share by 10 to 60% of itself, and typically moves a centre by 0.1 eV, or by 0.3 for an early metal's d and 0.7 for a metal's p."}, "notes": ["Our DFT code projects the states on free atoms' orbitals, made orthogonal by Löwdin's method, and our own script averages over energy, so counts and shares are approximate.", "A shell's centre is the mean energy of the middle 80% of its filled states, over all its element's atoms, and its marks are the means around their 10% and 90% points. Its count includes its share of the bonds, so a formally empty shell has one too.", "Energies are from the Fermi level, and states are counted down to −12 eV, or −17 for Ti 3d. A shell may have gaps between its marks, so its centre is a mean and needn't be a level. Weight in a distant band can pull a mark far out, and the centre too.", "Densities of states are of both spins, and are converged to about 5%, except beside narrow peaks and in dips. Those at the Fermi level are averaged over about 0.1 eV, so beside a steep edge they take in its tail.", "The rest of the states lies in shells that aren't named, such as most elements' outer s, or in no orbital, as between the atoms. Most metals' empty p shells aren't projected on, so their neighbours' counts and shares take in part of that weight.", "The remaining notes are on the crystal's structure and ground state.", "r²SCAN can give a metal moments that are too large, or that the real one lacks, and can choose the wrong order."], "caution": "The crystal's structure or ground state is in some doubt; see the notes after the results.", "values": {"filled_shells": {"Ti 3d": {"electrons_per_atom": 3.0, "centre_eV": -1.71, "lower_mark_eV": -4.3, "upper_mark_eV": -0.3}, "Cu 3d": {"electrons_per_atom": 9.6, "centre_eV": -3.47, "lower_mark_eV": -4.2, "upper_mark_eV": -2.5}}, "states_at_the_fermi_level_per_eV_per_atom": 0.42, "mean_states_per_eV_per_atom_in_ranges_from_the_fermi_level": {"−1.5 to 0 eV": 0.87, "−0.3 to 0 eV": 0.68, "0 to 0.3 eV": 0.53, "0 to 1.5 eV": 0.96}, "shares_at_the_fermi_level_percent": {"Ti 3d": 64, "Cu 3d": 10, "the rest": 26}, "states_at_the_fermi_level_per_eV_per_atom_of_its_element": {"Ti 3d": 0.54, "Cu 3d": 0.085}}, "structure": {"cell": {"a": 3.063}, "sites": [["Ti", "1a", 0, 0, 0], ["Cu", "1b", 0.5, 0.5, 0.5]], "relaxed_in": "r²SCAN", "starting_structure": "a calculated one from the Alexandria database"}, "ground_state": {"method": "r²SCAN", "program": "our DFT code", "energy_above_hull_meV_per_atom": 54, "magnetic_order": "ferromagnetic"}, "notes_on_the_results": {"notes": ["Within 1.5 eV of the Fermi level the density of states, per eV and atom and averaged over about 0.1 eV, is highest (1.62) at +0.70 eV. It stays above half of that from +0.28 to +0.88 eV. Within 1.5 eV of the Fermi level it is lowest (0.38) at +0.05 eV.", "The remaining notes are on the crystal's structure and ground state.", "The crystal lies 54 meV per atom above another structure of this formula, a measured one (COD 1524654) in space group P4/nmm."]}, "run_times": {"this_property": ["Our DFT code, r²SCAN single point with density of states (2 atoms, 12×12×12 k-mesh, 21×21×21 k-mesh for the density of states, spin-polarised): 17 s on 4 vCPUs (Intel Xeon)."]}}